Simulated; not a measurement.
{"formula": "AlN", "space_group": "P4_2/mnm", "property": "lattice thermal conductivity", "of": {"temperature_K": 600}, "method": {"name": "the phonons' Boltzmann equation with three-phonon, four-phonon and isotope scattering, and wave-like tunnelling between branches, on forces from r²SCAN", "program": "The DFT code, phono3py 4.13 and FourPhonon 1.3, with our own scripts for the force constants", "known_error": "In our test of r²SCAN near 300 K on 44 crystals that are bonded in three dimensions, it lay typically 13% above single crystals' measured values and 50% above polycrystals', and one in ten was off by a factor of 2."}, "notes": ["The conductivity is a mean over directions, for the perfect lattice as it is at 0 K, whether or not that survives to this temperature.", "The force constants were fitted to the forces in 90 randomly displaced supercells, with Born charges found by perturbation theory with r²SCAN.", "The strongest bonds set the cubic forces' share, which says little of a loosely held atom.", "The carriers' medians are weighted by the heat that each mode carries, and that of the free path needn't be the product of the other two. These medians follow whichever modes still carry the heat, so more scattering can raise them.", "Branches are counted from the lowest at each wavevector.", "The phonons' mesh has 1,377 wavevectors, and a listed mode's share of the heat is that of all its equivalent wavevectors together. The modes nearest Γ also stand for the longer waves that the mesh misses, so their shares, and those of the lowest frequencies, depend on the mesh.", "The grains' walls are taken to scatter every phonon. The values by axis within one grain include tunnelling.", "Wavevectors q are in the reciprocal axes of the conventional cell.", "The remaining notes are on the crystal's structure and ground state.", "The gap in r²SCAN is typically 20 to 30% too narrow, by our tests."], "caution": "The crystal's structure or ground state is in some doubt; see the notes after the results.", "structure": {"cell": {"a": 5.286, "c": 3.1}, "sites": [["Al", "4f", 0.1768, 0.1768, 0], ["N", "4g", 0.1848, 0.8152, 0]], "relaxed_in": "r²SCAN", "starting_structure": "a calculated one from the Open Quantum Materials Database"}, "values": {"conductivity_W_per_m_K": 94, "conductivity_by_axis_W_per_m_K": {"a": 81, "b": 81, "c": 120}, "isotopically_pure_conductivity_W_per_m_K": 94, "conductivity_in_100_nm_grains_W_per_m_K": 47, "conductivity_by_axis_within_one_100_nm_grain_W_per_m_K": {"a": 39, "b": 39, "c": 62}, "frequency_below_which_heat_is_carried_in_100_nm_grains_cm-1": {"50%": 247, "90%": 450}, "percent_of_heat_by_the_lowest_three_branches_in_100_nm_grains": 49, "lattice_thermal_diffusivity_mm2_per_s": 29, "isochoric_heat_capacity_MJ_per_m3_K": 3.3, "heat_carriers": {"median_free_path_nm": 84, "median_speed_km_per_s": 5.9, "median_lifetime_ps": 13, "percent_of_heat_capacity_that_carries_half_the_heat": 2.4}, "frequency_below_which_heat_is_carried_cm-1": {"50%": 173, "90%": 387}, "percent_of_heat_by_frequency_cm-1": {"0 to 50": 7, "50 to 100": 18, "100 to 150": 18, "150 to 200": 14, "200 to 250": 12, "250 to 300": 11, "300 to 350": 6, "350 to 400": 5, "400 to 450": 3, "450 to 500": 2, "over 500": 4}, "percent_of_heat_by_branch": {"1": 24, "2": 26, "3": 17, "4": 8, "5": 5, "6": 4, "7 to 24": 15}, "modes_that_carry_the_most_heat": [{"branch": 3, "at": "q = (1/9, 0, 1/17)", "equivalent_wavevectors": 8, "frequency_cm-1": 100, "speed_km_per_s": 11, "lifetime_ps": 55, "percent_of_heat": 2.9}, {"branch": 3, "at": "q = (0, 0, 1/17)", "equivalent_wavevectors": 2, "frequency_cm-1": 74, "speed_km_per_s": 12, "lifetime_ps": 140, "percent_of_heat": 2.3}, {"branch": 3, "at": "q = (1/9, 0, 0)", "equivalent_wavevectors": 4, "frequency_cm-1": 68, "speed_km_per_s": 9.7, "lifetime_ps": 81, "percent_of_heat": 2.2}, {"branch": 1, "at": "q = (1/9, 0, 0)", "equivalent_wavevectors": 4, "frequency_cm-1": 41, "speed_km_per_s": 5.8, "lifetime_ps": 230, "percent_of_heat": 2.2}, {"branch": 2, "at": "q = (1/9, 0, 0)", "equivalent_wavevectors": 4, "frequency_cm-1": 47, "speed_km_per_s": 6.6, "lifetime_ps": 160, "percent_of_heat": 2.0}, {"branch": 1, "at": "q = (1/9, 0, 1/17)", "equivalent_wavevectors": 8, "frequency_cm-1": 56, "speed_km_per_s": 5.9, "lifetime_ps": 120, "percent_of_heat": 1.9}, {"branch": 2, "at": "q = (1/9, 0, 1/17)", "equivalent_wavevectors": 8, "frequency_cm-1": 60, "speed_km_per_s": 6.4, "lifetime_ps": 95, "percent_of_heat": 1.8}, {"branch": 2, "at": "q = (1/9, 1/9, 1/17)", "equivalent_wavevectors": 8, "frequency_cm-1": 75, "speed_km_per_s": 6.4, "lifetime_ps": 97, "percent_of_heat": 1.7}], "heat_capacity_weighted_anharmonic_linewidth_percent_of_frequency": 0.6, "cubic_forces_at_classical_thermal_displacements_percent_of_harmonic": 18, "four_phonon_percent_of_heat_carrying_phonons_scattering": 5, "tunnelling_percent_of_conductivity": 0}, "ground_state": {"method": "r²SCAN", "program": "dft", "energy_above_hull_meV_per_atom": 33, "magnetic_order": "none"}, "notes_on_the_results": {"notes": ["The conductivity would be 6% higher without four-phonon scattering, and 5% lower in the relaxation-time approximation.", "Our own correction for the longest sound waves, which phono3py's mesh samples poorly, gives 9% of the conductivity.", "By the fitted force constants, the lowest optical mode at Γ is 155 cm⁻¹, moving the atoms mostly perpendicular to c, with 64% of its kinetic energy on Al and 36% on N; and the lowest mode of the waves that double the cell, at X, is 164 cm⁻¹, moving the atoms mostly along c, with 68% of its kinetic energy on Al and 32% on N. A mode can be low because its atoms are heavy, so these shares needn't show which atom is held most loosely.", "A separate calculation of its harmonic spectrum, by frozen waves, found no imaginary mode at its own wavevectors.", "The remaining notes are on the crystal's structure and ground state.", "The crystal lies 33 meV per atom above another structure of this formula, a measured one (COD 9008860) in space group P6_3mc."]}, "run_times": {"this_property": ["Drawing of randomly displaced supercells: 1 s on 4 vCPUs (Intel Xeon).", "r²SCAN single point, 92 runs: from 4 s (24 atoms, 2×2×2 k-mesh) to 10 s (40 atoms, 12 k-points) on 4 vCPUs (AMD EPYC), summing to 10 min.", "r²SCAN single point, 2 runs (40 atoms, 3×3×3 k-mesh): 6 to 8 s each on 16 vCPUs (AMD EPYC).", "r²SCAN DFPT permittivity and Born charges with their ground state (8 atoms, 90 k-points, further k-points of its own for the field's response): 10 s on 4 vCPUs (AMD EPYC).", "phono3py and FourPhonon, phonon Boltzmann transport with three-phonon scattering and randomly sampled four-phonon processes, after a fit of force constants to given forces (8 atoms, 1,377 three-phonon q-points): 2.8 min on 16 vCPUs (AMD EPYC).", "Together these used 90 vCPU-minutes."]}}